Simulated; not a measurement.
{"formula": "LaS2", "space_group": "Pnma", "property": "vacancy", "of": {"defect": "S vacancy", "site": ["S", "4c", 0.0995, 0.25, 0.6592], "charge": 0}, "method": {"name": "r²SCAN supercell, relaxed in a fixed cell", "program": "dft", "known_error": "In 25 pure metals the vacancy's energy was 0.3 eV from the measured one on average and up to 1.1 eV off, and five vacancies other than O's in compounds with a gap were 0.2 to 1.1 eV too low; no alloy or metallic compound was checked, and of magnetic compounds only two oxides, whose O vacancies were 0.3 and 0.9 eV too high."}, "notes": ["It is in a supercell of 96 atoms that repeats every 11.7 Å.", "In the compound the chemical potential of S is at most its element's, and wherever it is lower, the vacancy costs less by as much.", "Only the neutral defect was calculated, though in a crystal with a gap a charged one may cost less.", "An element's sites are numbered in the order in which the structure lists them."], "values": {"formation_energy_with_its_atom_put_in_its_element_eV": 0.97, "the_same_with_no_atom_moved_eV": 1.41, "element_as": "orthorhombic S₈ (space group Fddd)", "change_of_net_moment_muB": 0.0}, "structure": {"cell": {"a": 8.183, "b": 16.423, "c": 4.165}, "sites": [["La", "8d", 0.13, 0.1117, 0.216], ["S", "4c", 0.0995, 0.25, 0.6592], ["S", "4c", 0.3939, 0.25, 0.143], ["S", "8d", 0.1255, 0.5672, 0.2378]], "relaxed_in": "r²SCAN", "starting_structure": "a measured one from the Crystallography Open Database"}, "ground_state": {"method": "r²SCAN", "program": "dft", "energy_above_hull_meV_per_atom": 0, "magnetic_order": "none"}, "notes_on_the_results": {"notes": ["Of the sites that DFT relaxed, the cheapest is S1.", "Relaxing moves the nearest atom, S, by 0.19 Å inwards.", "The crystal's gap in r²SCAN is 0.92 eV, and the vacancy leaves no level deep in it, and no free electrons or holes.", "A learned potential (PET-OMat) gave DFT its first guesses, and found no other low minimum by pushing the atoms around this vacancy. Also relaxed: S2, 0.03 eV higher (its largest move is S's 0.18 Å). A further site was relaxed only with that potential, which puts S3 higher, though it can misrank them.", "The remaining notes are on the crystal's structure and ground state.", "At its size, the gap in r²SCAN is typically 20 to 40% too narrow, by our tests, and can be under half the real one."]}, "run_times": {"this_property": ["The learned potential PET-OMat, relaxations of a supercell with a vacancy (95 atoms, 3 defect positions): 42 s on 16 vCPUs (Intel Xeon).", "r²SCAN relaxation in a fixed cell, 3 runs (4 k-points): from 50 s to 66 s (both of those: 95 atoms, 4 steps) on 16 vCPUs (Intel Xeon), summing to 2.8 min.", "r²SCAN single point, 9 runs: from 9 s (24 atoms, 128 k-points) to 4.7 min (95 atoms, 32 k-points) on 16 vCPUs, summing to 14 min.", "r²SCAN single point (24 atoms, 16 k-points): 15 s on 4 vCPUs (Intel Xeon).", "Together these used 4.7 vCPU-hours.", "Its runs, timed or not, include those on the perfect crystal, but not any shared ones behind its element's energy."]}}